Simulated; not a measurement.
{"formula": "CaZn11", "space_group": "I4_1/amd", "property": "electric field gradients and quadrupole couplings", "method": {"name": "r²SCAN", "program": "dft", "known_error": "In our tests on 74 crystals, 83 quadrupole couplings of various elements lay typically 10% from the measured ones, and within 25% four times in five, though small ones can be far off."}, "caution": "Some of these results are doubtful; see the notes after them.", "structure": {"origin_choice": 2, "cell": {"a": 10.511, "c": 6.728}, "sites": [["Ca", "4a", 0, 0.75, 0.125], ["Zn", "4b", 0, 0.25, 0.375], ["Zn", "8d", 0, 0, 0.5], ["Zn", "32i", 0.1217, 0.0441, 0.1792]], "relaxed_in": "r²SCAN", "starting_structure": "a calculated one from the Materials Project"}, "values": {"sites": null}, "ground_state": {"method": "r²SCAN", "program": "dft", "energy_above_hull_meV_per_atom": 3, "magnetic_order": "none"}, "notes_on_the_results": {"notes": ["The gradients are for atoms at rest. Vzz is the tensor's principal value of largest size, in 10²¹ V/m², and η its asymmetry. C_Q is the size of eQVzz/h, for ⁶⁷Zn, which has spin 5/2 and Q = +122 mb (Stone, IAEA, INDC(NDS)-0833, 2021). A site's number counts its element's sites in the structure's order. None is given as a value, since a gradient at Zn didn't settle.", "The gradient at Zn1 didn't settle, since its Vzz of about −0.13 changes by 0.06 on a coarser mesh of k-points.", "At Zn2, Vzz = +3.43 towards a neighbouring Zn and η = 0.62, so ⁶⁷Zn has C_Q = 10.1 MHz and its highest NQR line at 2.85 MHz.", "At Zn3, Vzz = −2.07 towards a neighbouring Zn and η = 0.62, so ⁶⁷Zn has C_Q = 6.11 MHz and its highest NQR line at 1.72 MHz.", "Vzz at other sites: Ca −0.31.", "At another element's site that isn't called unsure, a coarser mesh of k-points may change the gradient by up to a quarter, or by 0.04 × 10²¹ V/m² where it is small."]}, "run_times": {"this_property": ["r²SCAN single point with electric field gradients, 2 runs (24 atoms): 15 s (256 k-points) and 24 s (500 k-points) on 16 vCPUs (AMD EPYC)."]}}